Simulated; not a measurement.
{"formula": "CsSn2(AsO4)3", "space_group": "R-3c", "property": "electronic permittivity and Born charges", "method": {"name": "HSE06 perturbation theory, with the ions held, on the structure from r²SCAN", "program": "dft", "known_error": "In our tests of HSE06 on 19 crystals without moments, the electronic permittivity was typically 2% from the measured one, and at worst 35% too low."}, "notes": ["The indices and the reflectance, at normal incidence, hold well below the gap and above the vibrations, and the polarisability is by Clausius and Mossotti's relation. A single permittivity is a mean over directions, and the single index and the reflectance follow from the mean electronic permittivity. The principal indices are listed lowest first, and the birefringence is their spread.", "Tensors have x along a and y in the plane of a and b, and a Born tensor is that of the atom at its site's listed position, with a row for each direction of the field. An element's sites are numbered in the structure's order.", "The values leave out spin–orbit coupling.", "The remaining notes are on the crystal's structure and ground state.", "The gap in r²SCAN is typically 20 to 30% too narrow, by our tests."], "caution": "Some of these results are doubtful; see the notes after them.", "values": {"electronic_permittivity": 2.94, "refractive_index": 1.71, "principal_refractive_indices": [1.701, 1.701, 1.739], "birefringence": 0.038, "reflectance_below_the_gap": 0.069, "electronic_polarisability_Å3_per_formula_unit": 26.1, "electronic_permittivity_tensor": [[2.89, 0, 0], [0, 2.89, 0], [0, 0, 3.02]], "born_charges_e": [{"site": "Cs", "mean": 1.37, "tensor": [[1.23, -0.04, 0], [0.04, 1.23, 0], [0, 0, 1.65]]}, {"site": "Sn", "mean": 4.71, "tensor": [[4.53, -0.39, 0], [0.39, 4.53, 0], [0, 0, 5.08]]}, {"site": "As", "mean": 3.75, "tensor": [[3.96, 0, 0], [0, 3.69, -0.41], [0, -0.34, 3.6]]}, {"site": "O1", "mean": -1.92, "tensor": [[-1.27, 0.61, 0.29], [0.68, -2.73, -0.78], [0.36, -0.84, -1.75]]}, {"site": "O2", "mean": -1.75, "tensor": [[-1.46, 0.42, 0.52], [0.4, -1.79, -0.7], [0.49, -0.58, -2.02]]}]}, "structure": {"cell": {"a": 8.7, "c": 25.483}, "sites": [["Cs", "6b", 0, 0, 0], ["Sn", "12c", 0, 0, 0.153], ["As", "18e", 0.2766, 0, 0.25], ["O", "36f", 0.0355, 0.1967, 0.8974], ["O", "36f", 0.0856, 0.2199, 0.1991]], "relaxed_in": "r²SCAN", "starting_structure": "a calculated one from the Materials Cloud three-dimensional crystals database, as copied in the data set Massive Atomic Diversity"}, "ground_state": {"method": "r²SCAN", "program": "dft", "energy_above_hull_meV_per_atom": 0, "magnetic_order": "none"}, "notes_on_the_results": {"notes": ["Those differ slightly, which adds to the error of any difference between the runs, and can by itself fail a check.", "The field's k-mesh was a little too coarse. So HSE06's response is corrected by two thirds of the change that r²SCAN shows from that mesh to a converged one, since HSE06's electronic permittivity changed by about that share in our tests. Uncorrected, the mean electronic permittivity is 2.92.", "The structure's stability wasn't tested in HSE06. In r²SCAN a vibration at Γ is imaginary, at 74i cm⁻¹."]}, "run_times": {"this_property": ["HSE06 single point (36 atoms, 9 k-points): 48 s on 16 vCPUs (Intel Xeon).", "HSE06 DFPT permittivity and Born charges with their ground state (36 atoms, 9 k-points): 12 min on 32 vCPUs (Intel Xeon).", "r²SCAN DFPT permittivity and Born charges with their ground state (36 atoms, 9 k-points): 84 s on 16 vCPUs (Intel Xeon).", "r²SCAN DFPT permittivity and Born charges with their ground state (36 atoms, 25 k-points, further k-points of its own for the field's response): 31 s on 16 vCPUs (AMD EPYC).", "Together these used 6.9 vCPU-hours."]}}